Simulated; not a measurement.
{"formula": "LiOH", "space_group": "P4/nmm", "property": "relaxed structure and ground state", "method": {"name": "PBEsol", "program": "dft", "in_general": "The crystal is relaxed with density functional theory in a plane-wave PAW code, using PBEsol, a GGA functional, with spin. DFT starts from a learned potential's guess (PET-MAD or PET-OMat) where that lies near the starting structure, and from the starting structure too where the guess goes far. A few collinear magnetic orders are tried wherever a moment survives, and the relaxation keeps the starting symmetry unless such an order lowers it. All this is at 0 K, for perfectly ordered crystals, without zero-point energy, spin–orbit coupling, a Hubbard U or long-range dispersion forces."}, "structure": {"origin_choice": 2, "cell": {"a": 3.518, "c": 4.285}, "sites": [["Li", "2a", 0.75, 0.25, 0], ["O", "2c", 0.25, 0.25, 0.1965], ["H", "2c", 0.25, 0.25, 0.423]], "relaxed_in": "PBEsol", "starting_structure": "a measured one from the Crystallography Open Database", "before_relaxation": {"space_group": "P4/nmm", "origin_choice": 2, "cell": {"a": 3.546, "c": 4.334}, "sites": [["Li", "2a", 0.75, 0.25, 0], ["O", "2c", 0.25, 0.25, 0.1941], ["H", "2c", 0.25, 0.25, 0.4072]]}}, "values": {"volume_Å3_per_atom": 8.84, "density_g_per_cm3": 1.5, "formation_energy_eV_per_atom": -1.587, "band_gap_eV": 4.06, "least_direct_gap_eV": 4.06, "magnetic_order": "none"}, "measured": ["Measured at an unlisted temperature: a = 3.546 Å and c = 4.334 Å (Wyckoff, Crystal Structures, volume 1, 1963; COD 9008958). The relaxed volume is 2.7% smaller. In the measured cell, the relaxed fractional coordinates put every atom within 0.07 Å of its measured place."], "notes_on_the_results": {"notes": ["Relaxed LiOH: space group P4/nmm, 6 atoms in the primitive cell, 8.84 Å³ per atom, 1.50 g/cm³", "Neighbours: Li has 4 O at 1.95 Å [LiO₄, with angles of 101 and 129°]. O has 1 H at 0.97 Å and 4 Li at 1.95 Å. H has 1 O at 0.97 Å, and faces 4 O at 2.97 Å (O–H···O 123°, beyond van der Waals contact). The shortest Li–Li distance is 2.49 Å.", "The strongest bonds, judged by their lengths, form layers, and the shortest contact between those is H–H at 2.57 Å. Between atoms other than H it is O–O at 3.60 Å.", "Formation energy: −1.587 eV per atom, from bcc Li (space group Im-3m), O₂ molecules and H₂ molecules.", "Magnetism: no moments survive from a start with parallel spins.", "Band gap (PBEsol): 4.06 eV, direct, at Γ."]}, "run_times": {"this_calculation": ["PBEsol single point (6 atoms, 192 k-points, spin-polarised): 3 s on 4 vCPUs (AMD EPYC).", "PBEsol relaxation, 2 runs (6 atoms): 3 s (192 k-points, 9 steps) and 3 s (720 k-points, 2 steps) on 4 vCPUs (AMD EPYC).", "PBEsol single point with band energies, 2 runs (6 atoms, 192 k-points): 2 s (bands at 123 k-points) and 2 s (bands at 3 k-points) on 4 vCPUs (AMD EPYC).", "Together these used 52 vCPU-seconds."]}}